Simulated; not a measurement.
{"formula": "AuF2", "space_group": "Cmce", "property": "lattice thermal conductivity", "of": {"temperature_K": 300}, "method": {"name": "the phonons' Boltzmann equation with three-phonon, four-phonon and isotope scattering but none by spins, and wave-like tunnelling between branches, on forces from r²SCAN+rVV10", "program": "The DFT code, phono3py 4.13 and FourPhonon 1.3, with our own scripts for the force constants", "known_error": "In our test of r²SCAN+rVV10 near 300 K on 14 crystals of layers or chains, and none of molecules, it was typically a factor of 1.4 from the measured value, and mostly too high. None of those was a metal or a magnet, or held hydrogen."}, "notes": ["The conductivity is a mean over directions, for the perfect lattice as it is at 0 K, whether or not that survives to this temperature.", "The force constants were fitted to the forces in 156 randomly displaced supercells, with Born charges found by perturbation theory with PBEsol+U, on the crystal as relaxed in that, with a U of 2.5 eV on Au.", "Across weak bonds the value is the least sure: in three layered crystals, other random supercells moved it by 11 to 24%, and the ratio of the best direction to the worst by up to 37%.", "The forces are those of the antiferromagnetic state that was calculated, at 0 K. Heat that the spins carry is left out, and so is their scattering of phonons. That scattering would lower the lattice's part, above all where the spins are disordered. In our test at 300 K, MnF₂, MnO and MnTe, and NiO and Fe₂O₃ with a U, came out at 0.7 to 1.4 times their measured conductivities, but Cr₂O₃ at 3.4 times.", "The strongest bonds set the cubic forces' share, which says little of a loosely held atom.", "The carriers' medians are weighted by the heat that each mode carries, and that of the free path needn't be the product of the other two. These medians follow whichever modes still carry the heat, so more scattering can raise them.", "The carriers' speed along a direction is only its part that way, and the figures that name no direction are of the mean.", "Branches are counted from the lowest at each wavevector.", "The phonons' mesh has 1,782 wavevectors, and a listed mode's share of the heat is that of all its equivalent wavevectors together. The modes nearest Γ also stand for the longer waves that the mesh misses, so their shares, and those of the lowest frequencies, depend on the mesh.", "Tunnelling between branches is in the conductivity, and is left out of the shares of the heat and of the medians.", "The heat capacity and the diffusivity too are the vibrations' alone.", "Wavevectors q are in the reciprocal axes of the conventional cell.", "The values leave out spin–orbit coupling.", "The remaining notes are on the crystal's structure and ground state.", "Without a U, the gap in r²SCAN+rVV10 of a compound with moments on an open d shell can be several times too narrow.", "With spin–orbit coupling a gap in r²SCAN+rVV10 is usually too narrow, so it needn't be nearer the real one than the gap without.", "r²SCAN+rVV10 can choose the wrong magnetic order, or give one to a crystal that really has none."], "caution": "Some of these results are doubtful; see the notes after them.", "structure": {"cell": {"a": 5.908, "b": 5.921, "c": 5.088}, "sites": [["Au", "4a", 0, 0, 0], ["F", "8e", 0.25, 0.1308, 0.25]], "relaxed_in": "r²SCAN+rVV10", "starting_structure": "a calculated one from the Alexandria database"}, "values": {"conductivity_W_per_m_K": 3.5, "conductivity_by_axis_W_per_m_K": {"a": 5.5, "b": 1.1, "c": 3.8}, "isotopically_pure_conductivity_W_per_m_K": 3.5, "conductivity_in_100_nm_grains_W_per_m_K": 3.1, "conductivity_by_axis_within_one_100_nm_grain_W_per_m_K": {"a": 4.9, "b": 0.89, "c": 3.4}, "frequency_below_which_heat_is_carried_in_100_nm_grains_cm-1": {"50%": 61, "90%": 377}, "percent_of_heat_by_the_lowest_three_branches_in_100_nm_grains": 55, "lattice_thermal_diffusivity_mm2_per_s": 1.4, "isochoric_heat_capacity_MJ_per_m3_K": 2.52, "heat_carriers": {"median_free_path_nm": 7.4, "median_speed_km_per_s": 1.8, "median_lifetime_ps": 4.3, "percent_of_heat_capacity_that_carries_half_the_heat": 6.4}, "heat_carriers_along_the_best_direction": {"median_speed_km_per_s": 1.7, "median_lifetime_ps": 3.7, "percent_of_heat_capacity_that_carries_half_the_heat": 4.3}, "heat_carriers_along_the_worst_direction": {"median_speed_km_per_s": 0.9, "median_lifetime_ps": 9.4, "percent_of_heat_capacity_that_carries_half_the_heat": 0.77}, "frequency_below_which_heat_is_carried_cm-1": {"50%": 53, "90%": 359}, "percent_of_heat_by_frequency_cm-1": {"0 to 50": 46, "50 to 100": 31, "100 to 150": 6, "150 to 200": 2, "200 to 250": 2, "250 to 300": 1, "300 to 350": 1, "350 to 400": 4, "400 to 450": 5, "over 450": 1}, "percent_of_heat_by_branch": {"1": 21, "2": 20, "3": 19, "4": 9, "5": 8, "6": 4, "7 to 18": 20}, "modes_that_carry_the_most_heat": [{"branch": 3, "at": "q = (0, 1/9, 0)", "equivalent_wavevectors": 2, "frequency_cm-1": 15, "speed_km_per_s": 2.3, "lifetime_ps": 81, "percent_of_heat": 1.5}, {"branch": 3, "at": "q = (1/9, 0, 0)", "equivalent_wavevectors": 2, "frequency_cm-1": 23, "speed_km_per_s": 3.6, "lifetime_ps": 27, "percent_of_heat": 1.2}, {"branch": 3, "at": "q = (1/9, 1/9, 1/11)", "equivalent_wavevectors": 8, "frequency_cm-1": 33, "speed_km_per_s": 3.4, "lifetime_ps": 10, "percent_of_heat": 1.2}, {"branch": 3, "at": "q = (1/9, 1/9, 0)", "equivalent_wavevectors": 4, "frequency_cm-1": 25, "speed_km_per_s": 3.2, "lifetime_ps": 19, "percent_of_heat": 1.1}, {"branch": 3, "at": "q = (0, 0, 1/11)", "equivalent_wavevectors": 2, "frequency_cm-1": 17, "speed_km_per_s": 2.8, "lifetime_ps": 41, "percent_of_heat": 1.0}, {"branch": 3, "at": "q = (1/9, 0, 1/11)", "equivalent_wavevectors": 4, "frequency_cm-1": 31, "speed_km_per_s": 3.6, "lifetime_ps": 13, "percent_of_heat": 0.9}, {"branch": 3, "at": "q = (0, 1/9, 1/11)", "equivalent_wavevectors": 4, "frequency_cm-1": 23, "speed_km_per_s": 2.5, "lifetime_ps": 24, "percent_of_heat": 0.8}, {"branch": 2, "at": "q = (1/9, 0, 1/11)", "equivalent_wavevectors": 4, "frequency_cm-1": 11, "speed_km_per_s": 1.4, "lifetime_ps": 72, "percent_of_heat": 0.8}], "heat_capacity_weighted_anharmonic_linewidth_percent_of_frequency": 5.8, "cubic_forces_at_classical_thermal_displacements_percent_of_harmonic": 24, "four_phonon_percent_of_heat_carrying_phonons_scattering": 13, "tunnelling_percent_of_conductivity": 6}, "ground_state": {"method": "r²SCAN+rVV10", "program": "dft", "energy_above_hull_meV_per_atom": 71, "magnetic_order": "antiferromagnetic"}, "notes_on_the_results": {"notes": ["The conductivity would be 16% higher without four-phonon scattering, and 8% lower in the relaxation-time approximation.", "Our own correction for the longest sound waves, which phono3py's mesh samples poorly, gives 5% of the conductivity.", "The grains' walls are taken to scatter every phonon. The conductivity in grains includes 0.22 W/(m K) of tunnelling, which was calculated again with the walls' scattering added to the modes' widths. The values by axis within one grain include tunnelling.", "Tunnelling isn't calculated again for the mean values without four-phonon scattering and with one isotope of each element, but is held at 0.22 W/(m K).", "By the fitted force constants, the lowest optical mode at Γ is 73 cm⁻¹, moving the atoms mostly along b, with 98% of its kinetic energy on Au; and the lowest mode of the waves that double the cell, at the zone-boundary point q = (1, 0, 0), is 38 cm⁻¹, with 100% of its kinetic energy on F. Under 40 cm⁻¹ the fit can be off by tens of cm⁻¹, and can hide a weak instability. A mode can be low because its atoms are heavy, so these shares needn't show which atom is held most loosely.", "At 300 K its phonons are strongly damped. Heat then also shifts their frequencies, which is left out, and can change the value by a third or more.", "A separate calculation of its harmonic spectrum, by frozen waves, found no imaginary mode at its own wavevectors.", "The remaining notes are on the crystal's structure and ground state.", "The crystal's relaxation began in space group P2_1/c with 6 atoms in the primitive cell, and ended within 0.03 Å of the higher symmetry of space group Cmce."]}, "run_times": {"this_property": ["Drawing of randomly displaced supercells: 1 s on 4 vCPUs (Intel Xeon).", "r²SCAN+rVV10 single point, 160 runs (spin-polarised): from 5 s (18 atoms, 3×3×3 k-mesh) to 32 s (30 atoms, 18 k-points) on 16 vCPUs, summing to 28 min.", "PBEsol+U single point, 5 runs (6 atoms, spin-polarised): from 4 s (96 k-points) to 40 s (480 k-points) on 4 vCPUs (Intel Xeon), summing to 71 s.", "PBEsol+U search for the lowest filling of the orbitals, 2 runs (6 atoms, 32 k-points, spin-polarised, light settings): 5 to 6 s each on 4 vCPUs (Intel Xeon).", "PBEsol+U relaxation (6 atoms, 192 k-points, spin-polarised, 7 steps): 34 s on 4 vCPUs (Intel Xeon).", "PBEsol+U relaxation (6 atoms, 392 k-points, spin-polarised, 2 steps): 6 s on 16 vCPUs (AMD EPYC).", "PBEsol+U single point with band energies (6 atoms, 392 k-points, bands at 349 k-points, spin-polarised): 9 s on 16 vCPUs (AMD EPYC).", "PBEsol+U single point with band energies, 2 runs (6 atoms, 392 k-points, spin-polarised): 27 s (bands at 15 k-points) and 29 s (bands at 57 k-points) on 4 vCPUs (Intel Xeon).", "PBEsol+U DFPT permittivity and Born charges with their ground state (6 atoms, 240 k-points, further k-points of its own for the field's response, spin-polarised): 23 s on 16 vCPUs (AMD EPYC).", "phono3py and FourPhonon, phonon Boltzmann transport with three-phonon scattering and randomly sampled four-phonon processes, after a fit of force constants to given forces (6 atoms, 1,782 three-phonon q-points): 4.8 min on 16 vCPUs (AMD EPYC).", "Together these used 9.0 vCPU-hours."]}}